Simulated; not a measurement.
{"formula": "K3TbSi2O7", "space_group": "P6_3/mcm", "property": "band gap", "method": {"name": "HSE06, without phonons or spin–orbit coupling", "program": "our DFT code", "known_error": "In our tests on crystals other than halides to which it gave 4 to 6 eV, HSE06 missed 14 measured band gaps by 0.4 eV on average, nearly always too narrow, and 28 edges of absorption by as much, either way."}, "notes": ["Real 4f levels can lie within the gap, and absorb light below it.", "The remaining notes are on the crystal's structure and ground state.", "Tb is calculated as trivalent, with its 4f electrons held in the core, so their moment and levels are left out. Its PAW file is pslibrary's, regenerated with an added f projector that was set by agreement with VASP."], "caution": "The crystal's structure or ground state is in some doubt; see the notes after the results.", "values": {"band_gap_eV": 5.3, "gap_type": "direct", "valence_top_at": "Γ", "conduction_bottom_at": "Γ", "least_direct_gap_eV": 5.3}, "structure": {"cell": {"a": 9.889, "c": 14.387}, "sites": [["K", "2b", 0, 0, 0], ["K", "4c", "1/3", "2/3", 0.25], ["K", "12k", 0.3316, 0, 0.0899], ["Tb", "2a", 0, 0, 0.25], ["Tb", "4d", "1/3", "2/3", 0], ["Si", "12k", 0.3414, 0, 0.643], ["O", "6g", 0.5934, 0, 0.25], ["O", "12k", 0.1776, 0, 0.6471], ["O", "24l", 0.1549, 0.4767, 0.5922]], "relaxed_in": "r²SCAN", "starting_structure": "a measured one from the Crystallography Open Database"}, "ground_state": {"method": "r²SCAN", "program": "our DFT code", "energy_above_hull_meV_per_atom": 0, "band_gap_eV": 4.26, "magnetic_order_without_4f_moments": "none"}, "notes_on_the_results": {"notes": ["The remaining notes are on the crystal's structure and ground state.", "Learned potentials relaxed some other structures of this formula and put them higher, and DFT didn't calculate them, so one may still be lower.", "Tb's filled 4f level can really lie above the anions' bands, and narrow the gap greatly. Tb₂O₃'s measured optical gap is 3.8 eV (quoted by Gillen et al., arXiv:1208.0503), while in our test HSE06 gave 5.1 with Tb's 4f shell frozen."]}, "run_times": {"this_property": ["Our DFT code, HSE06 single point with band energies (78 atoms, 2×2×2 k-mesh, bands at 2 k-points): 7.9 min on 32 vCPUs (Intel Xeon)."]}}